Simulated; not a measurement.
{"formula": "GaAlAs2", "space_group": "R3m", "property": "spin–orbit splittings at the band edges", "method": {"name": "r²SCAN with spin–orbit coupling", "program": "dft", "known_error": "In our tests on 11 semiconductors with no atom heavier than tellurium, r²SCAN's split-off energies were typically 5% under the measured ones (in Carrier and Wei, arXiv:cond-mat/0403409), while its gaps are usually too narrow, and its spin splittings have had only one test against measurement (Sakano et al., arXiv:1205.3005)."}, "notes": ["The bands, and so the gap, were made self-consistent with spin–orbit coupling, with no atom moved.", "The remaining notes are on the crystal's structure and ground state.", "The gap in r²SCAN is typically 20 to 30% too narrow, by our tests."], "structure": {"cell": {"a": 4.012, "c": 19.652}, "sites": [["Ga", "3a", 0, 0, 0], ["Al", "3a", 0, 0, 0.4995], ["As", "3a", 0, 0, 0.125], ["As", "3a", 0, 0, 0.6247]], "relaxed_in": "r²SCAN", "starting_structure": "a calculated one from the Materials Project"}, "values": {"r²SCAN_gap_without_the_coupling_eV": 1.34, "r²SCAN_gap_with_the_coupling_eV": 1.24, "valence_top_at": "Γ", "conduction_bottom_at": "Γ", "valence_split_off_energy_eV": 0.31, "valence_spin_splitting_meV": 0, "valence_spin_splitting_coefficient_α_eV_Å": "under 0.05", "conduction_spin_splitting_meV": 0, "conduction_spin_splitting_coefficient_α_eV_Å": 0.17}, "ground_state": {"method": "r²SCAN", "program": "dft", "energy_above_hull_meV_per_atom": 3, "magnetic_order": "none"}, "notes_on_the_results": {"notes": ["Without the coupling, the valence edge at Γ has three levels within 26 meV. With it, the second pair of levels there lies 19 meV lower than the first, and the third 319 meV lower. That fits one threefold level which the crystal field has split, with a split-off energy of 309 meV, though the levels' orbitals weren't examined.", "Without the coupling, the conduction edge isn't a threefold level that lies clear of the other bands, so it gets no split-off energy.", "Spins at the valence edge: the band's two branches lie within 1 meV of each other. Near Γ they have no splitting that is linear in k, or one with a coefficient under 0.05 eV Å.", "Spins at the conduction edge: the band's two branches lie within 1 meV of each other. Near Γ they part by 2αk, with a linear coefficient α of 0.17 eV Å across [0 0 1] and next to nothing along it. The spins circle round the point at right angles to k, in Rashba's pattern. Their component along any one axis makes up at most 50% of their squared length, with each direction of k weighted by its splitting squared. By the same measure, Rashba's pattern makes up 100%."]}, "run_times": {"this_property": ["r²SCAN+SOC single point with band energies (4 atoms, 108 k-points, with a search for the band edges over many further k-points): 8 s on 16 vCPUs (AMD EPYC)."]}}